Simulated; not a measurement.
{"formula": "C5H10BrN3O", "space_group": "P-1", "property": "band gap under pressure", "method": {"name": "r²SCAN+rVV10, from cells of slightly less and more volume with the shape and atoms relaxed, at 0 K", "program": "dft", "known_error": "In our tests of r²SCAN on nine mostly stiff crystals without moments, the gap's dE/d ln V was on average 1.0 eV from the measured one and its dE/dP 7 meV per GPa, though a soft crystal's error per GPa can be many times that."}, "notes": ["The remaining notes are on the crystal's structure and ground state.", "In a crystal of molecules, the gap in r²SCAN+rVV10 was typically 35 to 45% narrower than by G₀W₀ in our tests."], "caution": "Some of these results are doubtful; see the notes after them.", "values": {"gap_slope_with_pressure_meV_per_GPa": null, "gap_slope_with_log_volume_eV": null, "least_direct_gap_slope_with_log_volume_eV": null, "hydrostatic_bulk_modulus_GPa": null}, "structure": {"cell": {"a": 8.177, "b": 6.759, "c": 7.99, "alpha": 98.63, "beta": 109.53, "gamma": 104.78}, "sites": [["C", "2i", -0.0113, 0.2104, 0.308], ["C", "2i", -0.0179, 0.2698, 0.6589], ["C", "2i", 0.1819, 0.7917, 0.4948], ["C", "2i", 0.175, 0.8207, 0.6675], ["C", "2i", 0.152, 0.2747, 0.4631], ["H", "2i", 0.0067, 0.8182, 0.8269], ["H", "2i", 0.1221, 0.7054, 0.1452], ["H", "2i", 0.1161, 0.3642, 0.9385], ["H", "2i", 0.3098, 0.8171, 0.4758], ["H", "2i", 0.3021, 0.8706, 0.7876], ["H", "2i", 0.353, 1.0196, 0.1147], ["H", "2i", 0.2623, 0.3433, 0.7443], ["H", "2i", 0.414, 0.2308, 0.0658], ["H", "2i", 0.3286, 0.2721, 0.3345], ["H", "2i", 0.4277, 0.3348, 0.5745], ["O", "2i", 0.3333, 0.1561, 0.1183], ["N", "2i", -0.0073, 0.2941, 0.8321], ["N", "2i", 0.1422, 0.3018, 0.6323], ["N", "2i", 0.3187, 0.3166, 0.4581], ["Br", "2i", 0.4027, 0.6876, 0.1139]], "relaxed_in": "r²SCAN+rVV10", "starting_structure": "a measured one from the Crystallography Open Database"}, "ground_state": {"method": "r²SCAN+rVV10", "program": "dft", "energy_above_hull_meV_per_atom": 110, "band_gap_eV": 2.76, "magnetic_order": "none"}, "notes_on_the_results": {"notes": ["Under pressure the cell's shape doesn't follow smoothly, so the numbers that follow may be far off, and don't count as results. With 2% less and more volume (steps of 0.02 in ln V), and the shape and atoms relaxed, the pressure changes by −0.03 and −0.25 GPa, which is a bulk modulus of 5.4 GPa. Each 1% of volume changes a by 0.18%, b by 0.53% and c by 0.08%, and the angles too. The r²SCAN+rVV10 gap changes by +15 meV when squeezed and by +36 meV when stretched. Those make no single slope. The squeezed side alone gives a dE/d ln V of −0.73 eV and the stretched side 1.82, and neither counts as a result. The least direct gap changes by +84 meV when squeezed and by +27 meV when stretched. Those make no single slope. The squeezed side alone gives a dE/d ln V of −4.20 eV and the stretched side 1.37, and neither counts as a result.", "The remaining notes are on the crystal's structure and ground state.", "The crystal's relaxation moved far from the starting structure.", "Its cell's a ends 15% longer than in the measured structure from which it began, which is beyond the usual error."]}, "run_times": {"this_property": ["r²SCAN+rVV10 relaxation in a fixed cell, 11 runs (40 atoms, 112 k-points): from 17 s (1 step) to 1.9 min (14 steps) on 16 vCPUs, summing to 9.9 min.", "r²SCAN+rVV10 single point with band energies, 3 runs (40 atoms, 36 k-points): from 16 s (bands at 54 k-points) to 25 s (bands at 79 k-points) on 16 vCPUs, summing to 61 s.", "Together these used 2.9 vCPU-hours."]}}